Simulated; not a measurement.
{"formula": "Ga2O3", "space_group": "C2/m", "property": "surface energy and band edges", "of": {"face": "(2 0 -1)", "termination": "Ga, with O at 0.57 Å beneath it as cut"}, "method": {"name": "r²SCAN on a slab, with HSE06 for the band edges that are marked so", "program": "dft", "known_error": "In our tests on ten faces, ionisation energies were on average 0.4 eV off in HSE06 and 0.8 in r²SCAN, and up to 1.1 and 1.7 too low (MgO), and seven faces' affinities 0.3 and 0.4 eV off on average, and up to 0.9 and 1.2; the surface energy is untested."}, "notes": ["The band edges are the crystal's own, and leave out the face's states in the gap.", "The cut breaks 8.9 Ga–O (1.87 Å) bonds per nm², for the two new faces together.", "The slab is bare and stoichiometric. A learned potential (PET-OMat) chose its cut and starting positions, from which r²SCAN relaxed it, with its middle held. A reconstruction may have been missed.", "The remaining notes are on the crystal's structure and ground state.", "The gap in r²SCAN is typically 20 to 30% too narrow, by our tests."], "values": {"surface_energy_J_per_m2": 1.08, "ionisation_energy_eV": 8.31, "electron_affinity_eV": 5.29, "ionisation_energy_hse06_eV": 9.18, "electron_affinity_hse06_eV": 5.0, "gap_at_face_eV": 2.68, "filled_surface_states_above_valence_top_eV": 0.34, "tensile_surface_stress_averaged_over_directions_N_per_m": -2.4, "outer_atoms_move_out_from_slab_middle_A": {"Ga": -0.63}}, "measured": ["The measured electron affinity is 4 eV, on the (100) face, by photoemission spectroscopy, on a single crystal (Mohamed et al., Applied Physics Letters, 2012). In this crystal's measurements the axes have been renamed where needed, so that a, b and c should be those of about 12.21, 3.04 and 5.80 Å. The papers and the calculated cell may name them otherwise.", "A measured value depends on the face, and on how clean and flat the surface was.", "Measured on Ga2O3 (C2/m): electron affinity 4 eV (approximate).", "Measured on Ga2O3 (C2/m): electron affinity 4 eV."], "structure": {"cell": {"a": 12.257, "b": 3.039, "c": 5.808, "beta": 103.8}, "sites": [["Ga", "4i", 0.0905, 0, 0.2948], ["Ga", "4i", 0.3413, 0, 0.1855], ["O", "4i", 0.1642, 0, 0.6091], ["O", "4i", 0.1733, 0, 0.0635], ["O", "4i", 0.4963, 0, 0.7562]], "relaxed_in": "r²SCAN", "starting_structure": "a measured one from the Crystallography Open Database", "slab": {"atoms": 50, "thickness_A": 23.5, "surface_cell": {"a": 3.04, "b": 7.52, "gamma": 78.3}}}, "ground_state": {"method": "r²SCAN", "program": "dft", "energy_above_hull_meV_per_atom": 0, "magnetic_order": "none"}, "notes_on_the_results": {"notes": ["Relaxing forms new Ga–O bonds of 2.03 Å in place of severed ones.", "Another cut of this face gives 0.96 J/m²."]}, "run_times": {"this_property": ["The learned potential PET-OMat, screening and relaxations of candidate slabs, 3 runs (at most 128 atoms): from 53 s (1 face) to 5.7 min (15 faces) on 16 vCPUs (AMD EPYC), summing to 7.8 min.", "r²SCAN relaxation in a fixed cell, 8 runs (18 k-points, cell with vacuum): from 14 s (30 atoms, 3 steps) to 91 s (40 atoms, 5 steps) on 16 vCPUs, summing to 6.6 min.", "r²SCAN single point, 9 runs: from 5 s (10 atoms, 140 k-points) to 42 s (30 atoms, 28 k-points, cell with vacuum) on 4 vCPUs, summing to 2.9 min.", "r²SCAN single point, 6 runs (cell with vacuum): from 7 s (30 atoms, 21 k-points) to 21 s (50 atoms, 21 k-points) on 16 vCPUs (AMD EPYC), summing to 78 s.", "r²SCAN single point with band energies, 4 runs (cell with vacuum): from 35 s (40 atoms, 28 k-points, bands at 38 k-points) to 49 s (50 atoms, 21 k-points, bands at 38 k-points) on 16 vCPUs (AMD EPYC), summing to 2.7 min.", "r²SCAN single point with band energies, 2 runs (10 atoms, bands at 1 k-point): 3 s (80 k-points) and 7 s (72 k-points) on 4 vCPUs.", "HSE06 single point with band energies (10 atoms, 72 k-points, bands at 2 k-points): 51 s on 16 vCPUs (Intel Xeon).", "HSE06 single point, 4 runs (30 atoms, cell with vacuum): from 84 s (8 k-points) to 2.5 min (12 k-points) on 16 vCPUs, summing to 7.4 min.", "Together these used 7.3 vCPU-hours.", "These runs were for 4 cuts of its faces together."]}}